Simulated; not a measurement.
{"formula": "AgP4N7", "space_group": "Pmn2_1", "property": "elastic stiffness", "method": {"name": "r²SCAN, from the stresses under strains of about 1% with the atoms relaxed, at 0 K", "program": "dft", "known_error": "In our tests of r²SCAN on semiconductors and insulators without moments, the bulk modulus was typically 6% from the measured one (167 crystals), and the shear modulus 4%, mostly too high (57)."}, "notes": ["The constants are the independent ones, in Voigt's notation, with x along a and y in the plane of a and b.", "The first three moduli are a polycrystal's, as Hill's means of Reuss's and Voigt's bounds, and they give the sound speeds and the Debye temperature. The hydrostatic bulk modulus is a single crystal's, in the limit of zero pressure. The minimum conductivity is Cahill's estimate of what vibrations alone would carry in the same solid fully disordered, at high temperature, and isn't the crystal's.", "An elastically stable crystal can still have unstable vibrations.", "The remaining notes are on the crystal's structure and ground state.", "The gap in r²SCAN is typically 20 to 30% too narrow, by our tests."], "values": {"bulk_modulus_GPa": 113, "shear_modulus_GPa": 76.0, "young_modulus_GPa": 186, "poisson_ratio": 0.23, "elastically_stable": true, "elastic_constants_GPa": {"C11": 242, "C12": 54.1, "C13": 39.1, "C22": 239, "C23": 29.3, "C33": 292, "C44": 71.7, "C55": 65.5, "C66": 46.7}, "density_g_per_cm3": 3.99, "hydrostatic_bulk_modulus_GPa": 113, "bulk_modulus_bounds_GPa": [113, 113], "shear_modulus_bounds_GPa": [72.0, 80.1], "universal_anisotropy_index": 0.57, "bulk_over_shear_modulus": 1.48, "young_moduli_along_x_y_z_GPa": [226, 225, 284], "linear_compressibilities_along_x_y_z_per_TPa": [2.98, 3.18, 2.7], "longitudinal_sound_speed_km_per_s": 7.33, "transverse_sound_speed_km_per_s": 4.37, "mean_sound_speed_km_per_s": 4.84, "debye_temperature_K": 639, "minimum_lattice_thermal_conductivity_W_per_m_K": 1.8}, "structure": {"cell": {"a": 12.067, "b": 4.918, "c": 4.631}, "sites": [["Ag", "2a", 0, 0.1547, 0], ["P", "4b", 0.1181, 0.6698, 0.4258], ["P", "4b", 0.2484, 0.8224, 0.8999], ["N", "2a", 0, 0.7578, 0.31], ["N", "4b", 0.1335, 0.7461, 0.7592], ["N", "4b", 0.1448, 0.3593, 0.3454], ["N", "4b", 0.2171, 0.8707, 0.2564]], "relaxed_in": "r²SCAN", "starting_structure": "a calculated one from the Alexandria database"}, "ground_state": {"method": "r²SCAN", "program": "dft", "energy_above_hull_meV_per_atom": 36, "magnetic_order": "none"}, "run_times": {"this_property": ["r²SCAN relaxation in a fixed cell for the elastic constants, 7 runs (24 atoms, 72 k-points): from 11 s (2 steps) to 33 s (7 steps) on 16 vCPUs (AMD EPYC), summing to 2.9 min."]}}